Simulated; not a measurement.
{"material": "amorphous Si₀.₈Zr₀.₂O₂ on monolayer MoS₂", "family": "amorphous insulators on monolayer channels", "design": {"channel": "MoS2", "host": "Si", "guest": "Zr", "share": 0.2, "nitrogen": 0}, "what": "one periodic stack of amorphous Si₀.₈Zr₀.₂O₂ and monolayer MoS₂, with two interfaces", "formula": "Mo12Zr8H8O84S24Si32", "method": "A stack is periodic, with one perfect trigonal prismatic sheet of 12 formula units between the two faces of a film of the insulator. The film was melted and quenched alone by the learned potential PET-MAD, with every mass set to 25 u, and four hydrogens on each face, which extra anions balance (two H₂O in an oxide). Restraints kept it within 21 Å, the anions apart, and each hydrogen on an anion near its face. That potential, with D3's dispersion, laid the sheet on the film and set the stack's height. Then r²SCAN+rVV10 relaxed its atoms for up to about eight steps at Γ, and r²SCAN at one other k-point lined up the sheet and the film's middle by the potentials at their atoms. The insulator's edges are medians over 6 cells of the glass alone, which PET-MAD quenched and r²SCAN relaxed. They are from PBE0 with 1/ε∞ of exact exchange, in one snapshot of PET-MAD's zero-point and 300 K vibrations. The sheet is cut from the 2H crystal, as r²SCAN+rVV10 relaxes that. Its edges are the free sheet's in HSE06, each moved as spin–orbit coupling moves r²SCAN's. The code is our DFT code, but for the crystal, the spin–orbit shifts and the glass's ε∞, which are VASP's.", "check_against_measurements": {"summary": "This method failed its check, against 20 barriers for holes by photoemission on MoS₂ and WS₂ of one or more layers. A change of insulator was 1.31 eV off (root mean square), where 0.5 was allowed and predicting no change gives 1.28. The values were 1.0 eV off, and the worst, one each of TiO₂ and ZnO, 2.5 eV. Three changes of channel on silica were 0.95 eV off, against 0.57. Six conduction edges by internal photoemission were from 0.4 eV too low to 1.4 eV too high. These figures are from before hydrogen was tethered to the anions in the melt. The channel's gap, which the barrier for electrons subtracts, is unchecked, as are the density, the permittivity and the bonds.", "properties": {}}, "caveats": ["The barriers rest on the dipoles of the film's faces, which the potential and the assumed amount of hydrogen set, and the standard errors leave that out. The potential feels no long-range field, and nothing keeps a film unpolarised. So a stack's barriers are for the film's middle, between faces whose own can differ by 2 eV. An insulator that is grown on a sheet may meet it quite differently, and its screening of the sheet's gap isn't included.", "A stack has a gap if r²SCAN gives it over 0.3 eV at its one k-point. The others are averaged in, and the mean is unsound if they are the majority.", "By our own rule, a cell is partly crystallised if its cations' strongest Bragg peak is over half a perfect crystal's. Glassy ones have 0.15 to 0.4 of it, and some lie between.", "The hybrid's gaps of these glasses can miss those of real films by about 2 eV either way. Silica's is 9.9 eV against a measured 8.9 (Afanas'ev and Stesmans, 2000).", "The quick quench leaves defects in some films, such as molecules of water, or silicon with under four anions."], "against_photoemission": "This very pair wasn't compared. In the check's SiO₂ on monolayer MoS₂, the insulator's conduction edge over the channel's valence edge is 1.41 eV above one group's measured value. In the check's SiO₂ on multilayer MoS₂, the insulator's conduction edge over the channel's valence edge is 0.97 eV above one group's measured value. This design may miss by another amount.", "this_stack": {"electron_barrier_ev": 3.645, "hole_barrier_ev": 3.248, "r2scan_gap_at_one_k_point_ev": 2.125}, "mean_of_all_stacks": {"electron_barrier_ev": 2.997, "hole_barrier_ev": 3.896, "percent_with_a_gap": 100.0}, "partly_crystallised": false, "strongest_bragg_peak_of_the_cations": 0.228, "closest_pair_across_without_hydrogen": {"atoms": "S–O", "angstrom": 3.13}, "hydrogens_on_no_anion": 0, "oxygens_with_two_or_more_hydrogens": 1, "silicons_with_under_four_anions": 0, "quench_ps": 13.8, "structure_from_learned_potential": {"lattice_angstrom": [[11.0, 0.0, 0.0], [-5.5, 9.526, 0.0], [0.0, 0.0, 27.112]], "sites_fractional": [["Mo", 0.1535, 0.6512, 0.0591], ["S", 0.8191, 0.3176, 0.002], ["S", 0.8198, 0.3185, 0.1166], ["Mo", 0.3192, 0.9847, 0.059], ["S", 0.9863, 0.6519, 0.0023], ["S", 0.9863, 0.6515, 0.1165], ["Mo", 0.1527, 0.1516, 0.0593], ["S", 0.8194, 0.8182, 0.0022], ["S", 0.8188, 0.8191, 0.1163], ["Mo", 0.3196, 0.4844, 0.0588], ["S", 0.9861, 0.1512, 0.0017], ["S", 0.9857, 0.1513, 0.1165], ["Mo", 0.4864, 0.8186, 0.0591], ["S", 0.1526, 0.4847, 0.0016], ["S", 0.1535, 0.4845, 0.1159], ["Mo", 0.4857, 0.3191, 0.0593], ["S", 0.1518, 0.9845, 0.0022], ["S", 0.1535, 0.9857, 0.1166], ["Mo", 0.6525, 0.6513, 0.0594], ["S", 0.3195, 0.3173, 0.0018], ["S", 0.3193, 0.3191, 0.1165], ["Mo", 0.8192, 0.985, 0.0591], ["S", 0.4874, 0.6526, 0.002], ["S", 0.4855, 0.6516, 0.1163], ["Mo", 0.653, 0.1516, 0.0592], ["S", 0.3198, 0.8184, 0.0018], ["S", 0.3196, 0.8183, 0.1163], ["Mo", 0.8183, 0.4841, 0.0593], ["S", 0.4864, 0.1524, 0.002], ["S", 0.4856, 0.1523, 0.1161], ["Mo", 0.9859, 0.8188, 0.0595], ["S", 0.6516, 0.485, 0.0023], ["S", 0.6525, 0.4853, 0.1168], ["Mo", 0.986, 0.3177, 0.059], ["S", 0.6528, 0.9853, 0.0019], ["S", 0.6527, 0.9849, 0.1164], ["O", 0.0923, 0.658, 0.717], ["O", 0.5723, 0.743, 0.7471], ["O", 0.1849, 0.5035, 0.6642], ["O", 0.5045, 0.5469, 0.3162], ["O", 0.5441, 0.9767, 0.3916], ["O", 0.253, 0.5113, 0.4947], ["O", 0.2947, 0.7238, 0.5491], ["Si", 0.7183, 0.345, 0.7746], ["Si", 0.5072, 0.0484, 0.7935], ["O", 0.6067, 0.1881, 0.7584], ["O", 0.0426, 0.5024, 0.545], ["O", 0.8653, 0.7649, 0.5946], ["O", 0.1057, 0.6635, 0.6215], ["O", 0.8189, 0.3997, 0.348], ["Si", 0.1298, 0.6646, 0.5634], ["O", 0.0841, 0.8734, 0.7719], ["Si", 0.3599, 0.1495, 0.8537], ["Si", 0.6122, 0.6348, 0.7767], ["O", 0.3066, 0.7505, 0.4532], ["O", 0.006, 0.3424, 0.8852], ["O", 0.8057, 0.5407, 0.4247], ["Si", 0.1757, 0.6481, 0.6709], ["O", 0.9297, 0.0809, 0.4292], ["O", 0.5088, 0.7947, 0.3215], ["Zr", 0.4133, 0.6352, 0.6971], ["O", 0.7561, 0.5945, 0.3346], ["O", 0.9762, 0.051, 0.2796], ["O", 0.2562, 0.0448, 0.8963], ["O", 0.6206, 0.2144, 0.5589], ["Si", 0.1072, 0.4096, 0.5239], ["Si", 0.248, 0.0541, 0.6475], ["Si", 0.5548, 0.4791, 0.6751], ["O", 0.0731, 0.2973, 0.2278], ["Si", 0.5207, 0.2096, 0.514], ["Si", 0.4575, 0.6431, 0.3469], ["Si", 0.591, 0.4699, 0.3319], ["O", 0.5153, 0.5598, 0.8245], ["O", 0.1882, 0.1196, 0.2376], ["O", 0.8539, 0.3438, 0.2417], ["Si", 0.6402, 0.454, 0.4394], ["O", 0.5843, 0.9604, 0.8026], ["Si", 0.7922, 0.7657, 0.6466], ["Si", 0.5948, 0.6928, 0.4551], ["O", 0.2482, 0.3485, 0.8181], ["O", 0.1208, 0.9111, 0.6258], ["O", 0.8719, 0.1118, 0.8278], ["Zr", 0.1602, 0.3082, 0.6525], ["Zr", 0.2085, 0.1896, 0.5386], ["O", 0.8673, 0.7446, 0.6938], ["O", 0.1576, 0.2749, 0.7241], ["O", 0.2212, 0.9302, 0.3908], ["O", 0.2989, 0.5414, 0.7542], ["O", 0.1825, 0.2221, 0.4684], ["O", 0.51, 0.728, 0.4967], ["O", 0.6289, 0.6329, 0.6474], ["O", 0.0602, 0.9918, 0.5431], ["Si", 0.1866, 0.3809, 0.7688], ["Zr", 0.9453, 0.6793, 0.7498], ["O", 0.9399, 0.6155, 0.824], ["O", 0.9977, 0.2966, 0.4853], ["O", 0.3449, 0.7591, 0.6753], ["O", 0.8167, 0.3294, 0.8254], ["O", 0.0691, 0.7605, 0.542], ["O", 0.101, 0.3321, 0.3947], ["O", 0.6679, 0.0777, 0.3084], ["Si", 0.8496, 0.9277, 0.4055], ["O", 0.7528, 0.821, 0.4487], ["Si", 0.8558, 0.5535, 0.3674], ["O", 0.5837, 0.5152, 0.7348], ["Si", 0.8103, 0.0551, 0.666], ["O", 0.768, 0.7557, 0.7939], ["Si", 0.3448, 0.6807, 0.4983], ["O", 0.9598, 0.8837, 0.3853], ["Si", 0.1609, 0.4001, 0.3419], ["O", 0.4843, 0.112, 0.8451], ["O", 0.3314, 0.4876, 0.8977], ["O", 0.4224, 0.3115, 0.8709], ["O", 0.7685, 0.9002, 0.6452], ["Si", 0.2355, 0.001, 0.7604], ["O", 0.694, 0.0993, 0.6532], ["O", 0.5982, 0.553, 0.4709], ["Zr", 0.7067, 0.2705, 0.2935], ["O", 0.9801, 0.8413, 0.2212], ["O", 0.5489, 0.405, 0.3883], ["O", 0.36, 0.9601, 0.7646], ["Si", 0.0261, 0.8564, 0.5757], ["O", 0.3953, 0.0647, 0.6335], ["Si", 0.6206, 0.9478, 0.3455], ["O", 0.5939, 0.3661, 0.657], ["Zr", 0.3774, 0.9397, 0.4289], ["O", 0.2015, 0.2982, 0.3103], ["O", 0.2408, 0.065, 0.7063], ["O", 0.1049, 0.9025, 0.3046], ["O", 0.9595, 0.1727, 0.6449], ["Si", 0.0749, 0.8506, 0.3617], ["Si", 0.0194, 0.4033, 0.2489], ["Si", 0.0584, 0.9674, 0.2606], ["O", 0.671, 0.4238, 0.8162], ["O", 0.8179, 0.0401, 0.7256], ["O", 0.2891, 0.5569, 0.3486], ["Si", 0.8161, 0.4813, 0.8485], ["O", 0.5746, 0.3478, 0.295], ["O", 0.3934, 0.4467, 0.6667], ["O", 0.0155, 0.6814, 0.3624], ["O", 0.2785, 0.1242, 0.8015], ["Zr", 0.5938, 0.195, 0.6299], ["O", 0.0467, 0.4121, 0.308], ["O", 0.5485, 0.1324, 0.2329], ["O", 0.4058, 0.2443, 0.537], ["O", 0.4374, 0.0583, 0.4874], ["Si", 0.1143, 0.2037, 0.2632], ["Si", 0.9391, 0.2788, 0.8317], ["Si", 0.0558, 0.2327, 0.4427], ["O", 0.7525, 0.9305, 0.3618], ["O", 0.7927, 0.4718, 0.9069], ["O", 0.8159, 0.4543, 0.7353], ["O", 0.1513, 0.3327, 0.567], ["Zr", 0.749, 0.9414, 0.7858], ["O", 0.1131, 0.5537, 0.2215], ["O", 0.5139, 0.6653, 0.403], ["O", 0.6135, 0.3225, 0.4723], ["Si", 0.3853, 0.4294, 0.8523], ["O", 0.2319, 0.1805, 0.6217], ["O", 0.0381, 0.364, 0.7859], ["H", 0.5525, 0.0492, 0.2248], ["H", 0.5166, 0.1596, 0.204], ["H", 0.9352, 0.856, 0.1932], ["H", 0.088, 0.6241, 0.2285], ["H", 0.3954, 0.546, 0.923], ["H", 0.1574, 0.003, 0.8897], ["H", 0.107, 0.3913, 0.8893], ["H", 0.8726, 0.533, 0.9269]]}, "structure_after_r2scan": {"lattice_angstrom": [[11.0, 0.0, 0.0], [-5.5, 9.526, 0.0], [0.0, 0.0, 27.112]], "sites_fractional": [["Mo", 0.1344, 0.6192, 0.061], ["S", 0.8, 0.286, 0.0031], ["S", 0.8001, 0.2854, 0.1183], ["Mo", 0.3002, 0.9526, 0.0603], ["S", 0.9676, 0.6197, 0.004], ["S", 0.9672, 0.619, 0.1186], ["Mo", 0.1337, 0.1195, 0.0606], ["S", 0.8001, 0.7857, 0.0036], ["S", 0.8007, 0.787, 0.1186], ["Mo", 0.3, 0.452, 0.0608], ["S", 0.9666, 0.1191, 0.0029], ["S", 0.9672, 0.1195, 0.1184], ["Mo", 0.4671, 0.7868, 0.061], ["S", 0.1338, 0.4526, 0.0031], ["S", 0.1335, 0.4519, 0.1179], ["Mo", 0.4663, 0.286, 0.0609], ["S", 0.1326, 0.952, 0.0032], ["S", 0.1351, 0.9538, 0.1181], ["Mo", 0.6339, 0.619, 0.0615], ["S", 0.3002, 0.2858, 0.0029], ["S", 0.2996, 0.2858, 0.1185], ["Mo", 0.8003, 0.9531, 0.0609], ["S", 0.4683, 0.6201, 0.004], ["S", 0.4662, 0.6191, 0.1187], ["Mo", 0.6336, 0.1197, 0.0607], ["S", 0.3006, 0.7857, 0.0031], ["S", 0.3003, 0.7865, 0.1185], ["Mo", 0.7996, 0.4519, 0.061], ["S", 0.467, 0.1201, 0.0029], ["S", 0.4662, 0.119, 0.118], ["Mo", 0.9673, 0.7865, 0.0612], ["S", 0.6328, 0.4528, 0.0037], ["S", 0.6331, 0.4516, 0.1189], ["Mo", 0.9667, 0.2858, 0.0606], ["S", 0.6337, 0.953, 0.0032], ["S", 0.6337, 0.9537, 0.1186], ["O", 0.0981, 0.664, 0.7173], ["O", 0.5804, 0.7498, 0.7475], ["O", 0.1907, 0.5104, 0.6637], ["O", 0.5158, 0.5709, 0.3135], ["O", 0.5501, 0.9881, 0.3922], ["O", 0.2647, 0.5223, 0.4955], ["O", 0.3033, 0.7352, 0.549], ["Si", 0.7254, 0.3513, 0.7735], ["Si", 0.5152, 0.0545, 0.7929], ["O", 0.6137, 0.1941, 0.7576], ["O", 0.052, 0.5121, 0.5447], ["O", 0.8712, 0.7717, 0.5948], ["O", 0.1138, 0.6722, 0.6217], ["O", 0.8238, 0.416, 0.3432], ["Si", 0.1381, 0.6739, 0.5636], ["O", 0.0923, 0.8819, 0.7709], ["Si", 0.3675, 0.1566, 0.8533], ["Si", 0.618, 0.639, 0.7765], ["O", 0.3091, 0.7583, 0.453], ["O", 0.0118, 0.3525, 0.8841], ["O", 0.809, 0.5482, 0.4229], ["Si", 0.1819, 0.6547, 0.6712], ["O", 0.9375, 0.0955, 0.4259], ["O", 0.5113, 0.8128, 0.32], ["Zr", 0.4233, 0.6442, 0.6968], ["O", 0.7655, 0.616, 0.3343], ["O", 0.9899, 0.064, 0.2804], ["O", 0.2613, 0.0613, 0.897], ["O", 0.6312, 0.2294, 0.5562], ["Si", 0.1162, 0.4195, 0.5231], ["Si", 0.2562, 0.0621, 0.6464], ["Si", 0.5591, 0.4846, 0.6746], ["O", 0.0826, 0.3039, 0.2266], ["Si", 0.5262, 0.2214, 0.5126], ["Si", 0.4611, 0.6602, 0.3444], ["Si", 0.6008, 0.4927, 0.3293], ["O", 0.5222, 0.5667, 0.8247], ["O", 0.2004, 0.1275, 0.2378], ["O", 0.8602, 0.3495, 0.2387], ["Si", 0.6429, 0.4661, 0.4367], ["O", 0.5937, 0.9675, 0.8022], ["Si", 0.7982, 0.7731, 0.6468], ["Si", 0.5997, 0.7071, 0.4522], ["O", 0.2563, 0.3543, 0.8177], ["O", 0.1269, 0.9187, 0.6257], ["O", 0.8802, 0.1194, 0.827], ["Zr", 0.1665, 0.3157, 0.6525], ["Zr", 0.214, 0.1966, 0.5389], ["O", 0.8741, 0.7535, 0.694], ["O", 0.167, 0.2812, 0.7237], ["O", 0.227, 0.9436, 0.3912], ["O", 0.3079, 0.5477, 0.7534], ["O", 0.1876, 0.2282, 0.4687], ["O", 0.5186, 0.7437, 0.4949], ["O", 0.6356, 0.6395, 0.6476], ["O", 0.0655, 0.9988, 0.543], ["Si", 0.1956, 0.3875, 0.7684], ["Zr", 0.9513, 0.6871, 0.7502], ["O", 0.9459, 0.6217, 0.824], ["O", 0.0084, 0.311, 0.4829], ["O", 0.3512, 0.7655, 0.676], ["O", 0.8244, 0.3363, 0.8237], ["O", 0.0753, 0.768, 0.5421], ["O", 0.1224, 0.346, 0.3941], ["O", 0.6681, 0.0951, 0.3082], ["Si", 0.8559, 0.9422, 0.4021], ["O", 0.7579, 0.8342, 0.4447], ["Si", 0.8616, 0.5673, 0.3658], ["O", 0.5864, 0.5192, 0.7343], ["Si", 0.8149, 0.0621, 0.6658], ["O", 0.7762, 0.7568, 0.7926], ["Si", 0.3525, 0.692, 0.498], ["O", 0.9657, 0.8977, 0.3816], ["Si", 0.1705, 0.4092, 0.34], ["O", 0.4901, 0.1158, 0.8446], ["O", 0.3366, 0.491, 0.8977], ["O", 0.4315, 0.3182, 0.8706], ["O", 0.7736, 0.907, 0.6453], ["Si", 0.2452, 0.0082, 0.7595], ["O", 0.7, 0.1072, 0.6514], ["O", 0.603, 0.567, 0.4679], ["Zr", 0.7096, 0.2861, 0.2893], ["O", 0.9815, 0.8496, 0.2226], ["O", 0.5543, 0.4231, 0.3848], ["O", 0.3676, 0.9647, 0.7641], ["Si", 0.0319, 0.8635, 0.5758], ["O", 0.402, 0.072, 0.63], ["Si", 0.625, 0.9641, 0.3445], ["O", 0.5979, 0.3714, 0.656], ["Zr", 0.3817, 0.9484, 0.4291], ["O", 0.2181, 0.3123, 0.3084], ["O", 0.2531, 0.0732, 0.7053], ["O", 0.1183, 0.913, 0.3036], ["O", 0.9657, 0.1792, 0.6455], ["Si", 0.0825, 0.8629, 0.3609], ["Si", 0.0249, 0.4065, 0.2481], ["Si", 0.067, 0.977, 0.2606], ["O", 0.6773, 0.4291, 0.8152], ["O", 0.8191, 0.0469, 0.7255], ["O", 0.2925, 0.5705, 0.3438], ["Si", 0.8217, 0.4858, 0.848], ["O", 0.5862, 0.3747, 0.291], ["O", 0.3989, 0.4543, 0.6656], ["O", 0.0224, 0.6939, 0.3624], ["O", 0.2888, 0.1314, 0.8005], ["Zr", 0.601, 0.2035, 0.6272], ["O", 0.0451, 0.4054, 0.3077], ["O", 0.5131, 0.1526, 0.2394], ["O", 0.4128, 0.2558, 0.5371], ["O", 0.4415, 0.067, 0.4877], ["Si", 0.1277, 0.2145, 0.2624], ["Si", 0.9471, 0.2864, 0.8307], ["Si", 0.0659, 0.2441, 0.4414], ["O", 0.7584, 0.9466, 0.3586], ["O", 0.7959, 0.4726, 0.9061], ["O", 0.821, 0.4618, 0.7341], ["O", 0.1553, 0.3386, 0.566], ["Zr", 0.7577, 0.9471, 0.786], ["O", 0.1238, 0.56, 0.2237], ["O", 0.5146, 0.6799, 0.4009], ["O", 0.6099, 0.3309, 0.4687], ["Si", 0.3924, 0.435, 0.8524], ["O", 0.2384, 0.1882, 0.6213], ["O", 0.0467, 0.371, 0.7849], ["H", 0.4733, 0.054, 0.2323], ["H", 0.4379, 0.1747, 0.2378], ["H", 0.9186, 0.8527, 0.1985], ["H", 0.0947, 0.6285, 0.2278], ["H", 0.3988, 0.5482, 0.9237], ["H", 0.1921, 0.9666, 0.8888], ["H", 0.1114, 0.3933, 0.89], ["H", 0.8747, 0.529, 0.9275]]}, "definitions": "The barrier for holes is the channel's valence edge less the insulator's, and that for electrons is the insulator's conduction edge less the channel's. By our own rule, the glass's valence edge passes over one filled level for every 20 anions, which in oxides usually puts it 0.2 to 0.7 eV under the highest, and with nitrogen can put it further. Its conduction edge passes over up to as many empty levels that are spread over fewer than ten atoms.", "run_times": ["r²SCAN and HSE06 on the channel in our DFT code, 2 runs (3 to 12 atoms): 8 to 30 s each on 16 vCPUs (AMD EPYC, Intel Xeon).", "melt, quench and vibrations of the glass with PET-MAD, 6 runs (105 atoms): 2,096 to 2,919 s each on 4 vCPUs (AMD EPYC).", "r²SCAN relaxation of the glass in our DFT code, 6 runs (105 atoms): 147 to 298 s each on 16 vCPUs (AMD EPYC, Intel Xeon).", "levels of the glass in our DFT code, once with HSE06 and twice with dielectric-dependent PBE0, 6 runs (105 atoms): 172 to 448 s each on 16 vCPUs (AMD EPYC, Intel Xeon).", "melt and quench of the film with PET-MAD, 16 runs (132 atoms): 1,744 to 2,681 s each on 4 vCPUs (AMD EPYC).", "relaxation of the sheet on the film with PET-MAD and D3, 16 runs (168 atoms): 246 to 754 s each on 4 vCPUs (AMD EPYC, Intel Xeon).", "r²SCAN+rVV10 relaxation of the stack in our DFT code, 16 runs (168 atoms): 66 to 124 s each on 16 vCPUs (AMD EPYC, Intel Xeon)."]}